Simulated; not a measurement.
{"formula": "Pa4PuO10", "space_group": "R-3m", "property": "band gap", "method": {"name": "HSE06, without phonons or spin–orbit coupling", "program": "dft", "known_error": "In our tests HSE06 and r²SCAN disagreed on which magnets are half-metals, as on Co₂MnSi and Co₂FeSi, and we have no test of one spin's gap against measurement."}, "notes": ["HSE06 exaggerates a metal's splitting of the spins, and can make a half-metal of one that really has no such gap, or no moments.", "The calculation keeps the crystal's symmetry, so it could miss a gap that needs orbitals or charges to order, or atoms to pair.", "The remaining notes are on the crystal's structure and ground state.", "Few compounds of Pa have been made, so a missing competing phase is likelier than usual.", "A partly filled 5f shell has several states in r²SCAN, and a calculation can end in one that is up to 0.1 eV per atom above the lowest, with another gap and another ranking of the magnetic orders.", "The ground state's moments on protactinium and plutonium are the spins alone, without the orbital moments that spin–orbit coupling brings. The real moments on protactinium and plutonium, and their order, may be quite different, or they may vanish.", "r²SCAN can give a metal moments that are too large, or that the real one lacks, and can choose the wrong order."], "caution": "The crystal's structure or ground state is in some doubt; see the notes after the results.", "values": {"band_gap_eV": 0.0, "gap_of_one_spin_eV": 5.67}, "structure": {"cell": {"a": 3.875, "c": 47.133}, "sites": [["Pa", "6c", 0, 0, 0.2001], ["Pa", "6c", 0, 0, 0.3993], ["Pu", "3a", 0, 0, 0], ["O", "6c", 0, 0, 0.0529], ["O", "6c", 0, 0, 0.1501], ["O", "6c", 0, 0, 0.2493], ["O", "6c", 0, 0, 0.353], ["O", "6c", 0, 0, 0.4503]], "relaxed_in": "r²SCAN", "starting_structure": "a calculated one from the Alexandria database"}, "ground_state": {"method": "r²SCAN", "program": "dft", "energy_above_hull_meV_per_atom": 12, "band_gap_eV": 0.0, "band_gap_with_spin_orbit_eV": 0.0, "magnetic_order": "ferromagnetic", "kind_of_order_is_decided_in_this_method": false}, "notes_on_the_results": {"notes": ["It is a half-metal in HSE06: the minority spin has a gap of 5.67 eV, with the Fermi level about 4.5 eV above the gap's lower edge.", "In r²SCAN it is a half-metal too.", "The remaining notes are on the crystal's structure and ground state.", "The magnetic order is undecided, since a further order might lie lower by a rougher run, and the search that included it couldn't be completed.", "A distortion to a lower symmetry strains the crystal by up to 0.3% and shifts atoms by up to 0.02 Å, which is averaged out in the structure that is given.", "r²SCAN puts the filled 5f levels of protactinium and plutonium too high and the empty ones too low, which can close a gap, and then makes its magnetic order unreliable. Such salts are usually insulators, so the real crystal may well have a gap.", "Spin–orbit coupling takes the ground state's density of states at the Fermi level from 0.43 to 0.73 per eV per atom. So large a change may come from a sharp peak, and is then unreliable."]}, "run_times": {"this_property": ["HSE06 single point with band energies, 2 runs (15 atoms, 80 k-points, bands at 11 k-points, spin-polarised): 24 to 31 min each on 16 vCPUs (Intel Xeon).", "PBEsol+U single point, 3 runs (15 atoms, 16 k-points, spin-polarised): 40 s to 2.1 min each on 4 vCPUs (Intel Xeon), summing to 3.5 min.", "PBEsol+U search for the lowest filling of the orbitals (15 atoms, 16 k-points, spin-polarised, light settings): 11 min on 4 vCPUs (Intel Xeon).", "Together these used 16 vCPU-hours."]}}